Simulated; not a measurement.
{"formula": "CaLa2B10O19", "space_group": "C2", "property": "electronic permittivity and Born charges", "method": {"name": "HSE06 perturbation theory, with the ions held, on the structure from r²SCAN", "program": "dft", "known_error": "In our tests of HSE06 on 19 crystals without moments, the electronic permittivity was typically 2% from the measured one, and at worst 35% too low."}, "notes": ["The indices and the reflectance, at normal incidence, hold well below the gap and above the vibrations, and the polarisability is by Clausius and Mossotti's relation. A single permittivity is a mean over directions, and the single index and the reflectance follow from the mean electronic permittivity. The principal indices are listed lowest first, and the birefringence is their spread.", "Tensors have x along a and y in the plane of a and b, and a Born tensor is that of the atom at its site's listed position, with a row for each direction of the field. An element's sites are numbered in the structure's order.", "The structure's stability wasn't tested in HSE06.", "The remaining notes are on the crystal's structure and ground state.", "The gap in r²SCAN is typically 20 to 30% too narrow, by our tests."], "structure": {"cell": {"a": 11.046, "b": 6.572, "c": 9.118, "beta": 91.44}, "sites": [["Ca", "2a", 0, -0.0035, 0], ["La", "4c", 0.1625, 0.184, 0.6417], ["B", "4c", 0.0384, 0.5083, 0.3383], ["B", "4c", 0.0663, 0.877, 0.3735], ["B", "4c", 0.1151, 0.7452, 0.7706], ["B", "4c", 0.1726, 0.1973, 0.2916], ["B", "4c", 0.2325, 0.2059, 0.0285], ["O", "2b", 0, 0.9503, 0.5], ["O", "4c", 0.0164, 0.8937, 0.7539], ["O", "4c", 0.0708, 0.3088, 0.366], ["O", "4c", 0.0728, 0.5389, 0.7231], ["O", "4c", 0.1104, 0.6629, 0.3872], ["O", "4c", 0.1451, 0.1838, 0.1354], ["O", "4c", 0.1488, 0.7398, 0.9273], ["O", "4c", 0.1772, 0.997, 0.363], ["O", "4c", 0.1943, 0.1853, 0.8886], ["O", "4c", 0.2164, 0.8092, 0.6809]], "relaxed_in": "r²SCAN", "starting_structure": "a measured one from the Crystallography Open Database"}, "values": {"electronic_permittivity": 2.85, "refractive_index": 1.69, "principal_refractive_indices": [1.669, 1.673, 1.725], "birefringence": 0.056, "reflectance_below_the_gap": 0.066, "electronic_polarisability_Å3_per_formula_unit": 30.2, "electronic_permittivity_tensor": [[2.88, 0, 0.09], [0, 2.8, 0], [0.09, 0, 2.88]], "born_charges_e": [{"site": "Ca", "mean": 2.4, "tensor": [[2.56, 0, -0.13], [0, 2.03, 0], [-0.13, 0, 2.62]]}, {"site": "La", "mean": 4.15, "tensor": [[4.01, 0.1, 0.29], [0.12, 4.01, 0.07], [0.28, 0.05, 4.42]]}, {"site": "B1", "mean": 2.13, "tensor": [[2.37, 0, 0.77], [0.02, 2.93, 0.03], [0.63, 0.01, 1.11]]}, {"site": "B2", "mean": 2.44, "tensor": [[2.52, 0, 0.12], [-0.02, 2.49, 0.19], [-0.08, 0.28, 2.31]]}, {"site": "B3", "mean": 2.42, "tensor": [[2.49, 0.29, 0.32], [0.13, 2.4, 0.05], [0.28, 0.14, 2.37]]}, {"site": "B4", "mean": 2.56, "tensor": [[2.54, 0.11, -0.34], [0.09, 2.54, -0.03], [-0.14, -0.16, 2.61]]}, {"site": "B5", "mean": 2.28, "tensor": [[2.48, 0.36, 0.28], [0.47, 0.91, 0.24], [0.41, 0.2, 3.45]]}, {"site": "O1", "mean": -1.94, "tensor": [[-1.89, 0, 0.29], [0, -1.53, 0], [0.39, 0, -2.41]]}, {"site": "O2", "mean": -1.8, "tensor": [[-1.95, 0.16, -0.46], [0.21, -1.64, 0.08], [-0.43, 0.05, -1.82]]}, {"site": "O3", "mean": -1.87, "tensor": [[-1.98, 0.57, 0.08], [0.56, -2.32, 0.11], [0.11, 0.03, -1.32]]}, {"site": "O4", "mean": -1.7, "tensor": [[-1.93, -0.35, -0.53], [-0.26, -2.15, -0.42], [-0.49, -0.39, -1.02]]}, {"site": "O5", "mean": -1.75, "tensor": [[-1.98, -0.21, -0.2], [-0.22, -2.38, -0.18], [-0.12, -0.18, -0.89]]}, {"site": "O6", "mean": -1.72, "tensor": [[-1.57, -0.27, 0.26], [-0.27, -0.91, -0.15], [0.3, -0.09, -2.67]]}, {"site": "O7", "mean": -1.68, "tensor": [[-2.01, 0.31, -0.54], [0.38, -0.99, 0.06], [-0.66, 0.08, -2.04]]}, {"site": "O8", "mean": -1.86, "tensor": [[-1.79, -0.24, 0.13], [-0.19, -2.31, 0.22], [0.13, 0.25, -1.5]]}, {"site": "O9", "mean": -2.02, "tensor": [[-1.29, -0.16, -0.49], [-0.21, -1.04, -0.17], [-0.51, -0.1, -3.73]]}, {"site": "O10", "mean": -1.81, "tensor": [[-2.27, 0.34, 0.22], [0.33, -1.79, 0.26], [0.18, 0.16, -1.38]]}]}, "ground_state": {"method": "r²SCAN", "program": "dft", "energy_above_hull_meV_per_atom": 0, "magnetic_order": "none"}, "run_times": {"this_property": ["HSE06 single point (32 atoms, 9 k-points): 19 s on 16 vCPUs (AMD EPYC).", "HSE06 DFPT permittivity and Born charges with their ground state (32 atoms, 9 k-points): 5.5 min on 16 vCPUs (AMD EPYC).", "Together these used 93 vCPU-minutes."]}}